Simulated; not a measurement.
{"formula": "Zr2TiSe6", "space_group": "C2/m", "property": "effective masses", "method": {"name": "r²SCAN+rVV10 without spin–orbit coupling or phonons, as the bare bands' conductivity masses, averaged over each edge's carriers at 300 K", "program": "The DFT code and BoltzTraP2 26.3.1"}, "notes": ["A carrier's mass is the harmonic mean over directions.", "The distance to the next band is the least at one k-point, among the states within 0.1 eV of the edge.", "Coordinates of k are in the reciprocal axes of the conventional cell."], "caution": "Some of these results are doubtful; see the notes after them.", "values": {"electron_mass_mₑ": 0.68, "electron_masses_by_direction_mₑ": {"along b": 0.38, "at 21° from [101]": 0.8, "at 5° from [10−1]": 1.7}, "electron_mass_within_layers_mₑ": 0.52, "electron_density_of_states_mass_mₑ": 1.6, "effective_density_of_conduction_states_at_300_K_per_cm3": 5.1e+19, "conduction_bottom_at": "zone-boundary point k = (0, 0, 0.5)", "distance_to_the_next_conduction_band_eV": 0.16, "hole_mass_mₑ": 0.36, "hole_masses_by_direction_mₑ": {"at 26° from the normal to the ab plane": 0.31, "along b": 0.34, "at 2° from [10−1]": 0.46}, "hole_mass_within_layers_mₑ": 0.33, "hole_density_of_states_mass_mₑ": 0.93, "effective_density_of_valence_states_at_300_K_per_cm3": 2.2e+19, "valence_top_at": "Γ", "distance_to_the_next_valence_band_eV": 0.0}, "structure": {"cell": {"a": 13.891, "b": 3.715, "c": 8.901, "beta": 106.15}, "sites": [["Zr", "4i", 0.3341, 0, 0.6718], ["Ti", "2a", 0, 0, 0], ["Se", "4i", 0.0231, 0, 0.2966], ["Se", "4i", 0.3091, 0, 0.3594], ["Se", "4i", 0.3673, 0, 0.9812]], "relaxed_in": "r²SCAN+rVV10", "starting_structure": "a calculated one from the Alexandria database"}, "ground_state": {"method": "r²SCAN+rVV10", "program": "dft", "energy_above_hull_meV_per_atom": 16, "magnetic_order": "none"}, "notes_on_the_results": {"notes": ["The gap of these bands, 0.24 eV, is well under HSE06's with spin–orbit coupling, 0.47, so their edges may be other states than the real ones, or have other shapes.", "The remaining notes are on the crystal's structure and ground state.", "In r²SCAN+rVV10, a gap as narrow as this crystal's is often half the real one, or less."], "on_the_method": {"known_error": "These bands' gap is far from HSE06's, which our tests don't cover, and a light band's mass can then be off by a factor of two or more."}}, "run_times": {"this_property": ["r²SCAN+rVV10 single point with band energies, 5 runs (9 atoms, 120 k-points): from 9 s (bands at 80 k-points) to 15 s (bands at 320 k-points) on 16 vCPUs (AMD EPYC), summing to 65 s.", "BoltzTraP2, band interpolation and Boltzmann transport (9 atoms, 5 bands, 587 irreducible k-points): 9 s on 4 vCPUs (AMD EPYC).", "Together these used 18 vCPU-minutes."]}}